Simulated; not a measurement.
{"formula": "BaSb2As", "space_group": "C2/m", "property": "electric field gradients and quadrupole couplings", "method": {"name": "r²SCAN+rVV10", "program": "dft", "known_error": "In our tests on 74 crystals, 83 quadrupole couplings of various elements lay typically 10% from the measured ones, and within 25% four times in five, though small ones can be far off."}, "notes": ["The gradients are for atoms at rest. Vzz is the tensor's principal value of largest size. A coupling is the size of eQVzz/h, for the isotope's tabulated quadrupole moment Q (Stone, IAEA, INDC(NDS)-0833, 2021).", "Spin–orbit coupling is left out, which can move the gradients at and beside Sb. In our tests it moved some heavy elements' by next to nothing, and Bi's in Bi₂Se₃ by over half."], "caution": "Some of these results are doubtful; see the notes after them.", "values": {"sites": {"Ba": {"Vzz_1e21_V_per_m2": 3.25, "asymmetry": 0.95, "isotope": "137Ba", "quadrupole_coupling_size_MHz": 18.5, "highest_NQR_line_MHz": 10.6}, "Sb": {"Vzz_1e21_V_per_m2": -45.3, "asymmetry": 0.44, "isotope": "121Sb", "quadrupole_coupling_size_MHz": 595, "highest_NQR_line_MHz": 172}, "As": {"Vzz_1e21_V_per_m2": -16.3, "asymmetry": 0.05, "Vzz_axis": "at 64° to its shortest bond (to As)", "isotope": "75As", "quadrupole_coupling_size_MHz": 123, "highest_NQR_line_MHz": 61.5}}}, "structure": {"cell": {"a": 10.749, "b": 8.363, "c": 6.325, "beta": 113.32}, "sites": [["Ba", "4i", 0.1731, 0, 0.3394], ["Sb", "8j", 0.127, 0.23, 0.8014], ["As", "4i", 0.4934, 0, 0.7988]], "relaxed_in": "r²SCAN+rVV10", "starting_structure": "a calculated one from the Open Quantum Materials Database"}, "ground_state": {"method": "r²SCAN+rVV10", "program": "dft", "energy_above_hull_meV_per_atom": 47, "magnetic_order": "none"}, "notes_on_the_results": {"notes": ["By Löwdin's projections, As's p orbital along the axis of Vzz holds 1.32 electrons, and the two across it 1.02 each on average. These counts move charge from anions to cations, so they compare only between sites with like neighbours, and to about 0.03 electron. In our tests such counts followed large changes of a gradient, but not always those of about 10%.", "At Ba and Sb, a coarser mesh of k-points may change the gradient by up to a quarter, or by 0.04 × 10²¹ V/m² where it is small.", "Where the asymmetry is near 1, Vzz's sign and axis say little."]}, "run_times": {"this_property": ["r²SCAN+rVV10 single point with electric field gradients, 2 runs (8 atoms): 20 s (792 k-points) and 38 s (1,664 k-points) on 16 vCPUs (AMD EPYC).", "r²SCAN+rVV10 single point (8 atoms, 360 k-points): 21 s on 16 vCPUs (AMD EPYC).", "Together these used 21 vCPU-minutes."]}}